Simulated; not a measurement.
{"formula": "Ba2InAsS5", "space_group": "Cmc2_1", "property": "electronic permittivity and Born charges", "method": {"name": "HSE06 perturbation theory, with the ions held, on the structure from r²SCAN+rVV10", "program": "dft", "known_error": "In our tests of HSE06 on 19 crystals without moments, the electronic permittivity was typically 2% from the measured one, and at worst 35% too low."}, "notes": ["The indices and the reflectance, at normal incidence, hold well below the gap and above the vibrations, and the polarisability is by Clausius and Mossotti's relation. A single permittivity is a mean over directions, and the single index and the reflectance follow from the mean electronic permittivity. The principal indices are listed lowest first, and the birefringence is their spread.", "Tensors have x along a and y in the plane of a and b, and a Born tensor is that of the atom at its site's listed position, with a row for each direction of the field. An element's sites are numbered in the structure's order.", "The remaining notes are on the crystal's structure and ground state.", "The gap in r²SCAN+rVV10 is typically 20 to 30% too narrow, by our tests."], "caution": "Some of these results are doubtful; see the notes after them.", "structure": {"cell": {"a": 4.073, "b": 18.028, "c": 12.615}, "sites": [["Ba", "4a", 0, 0.114, 0], ["Ba", "4a", 0, 0.1327, 0.3904], ["As", "4a", 0, 0.2243, 0.6716], ["In", "4a", 0, 0.4357, 0.2366], ["S", "4a", 0, 0.0431, 0.6294], ["S", "4a", 0, 0.2836, 0.0458], ["S", "4a", 0, 0.3082, 0.3194], ["S", "4a", 0, 0.3475, 0.6921], ["S", "4a", 0, 0.4974, 0.905]], "relaxed_in": "r²SCAN+rVV10", "starting_structure": "a guess, made by putting other elements into a known structure and scaling its cell"}, "values": {"electronic_permittivity": 6.37, "refractive_index": 2.52, "principal_refractive_indices": [2.361, 2.407, 2.784], "birefringence": 0.423, "reflectance_below_the_gap": 0.187, "electronic_polarisability_Å3_per_formula_unit": 35.5, "electronic_permittivity_tensor": [[7.75, 0, 0], [0, 5.57, 0], [0, 0, 5.8]], "born_charges_e": [{"site": "Ba1", "mean": 2.79, "tensor": [[2.36, 0, 0], [0, 3.02, 0.44], [0, 0.28, 3.0]]}, {"site": "Ba2", "mean": 2.86, "tensor": [[2.55, 0, 0], [0, 3.0, -0.48], [0, 0.03, 3.05]]}, {"site": "As", "mean": 4.18, "tensor": [[7.62, 0, 0], [0, 2.72, -0.26], [0, -0.04, 2.22]]}, {"site": "In", "mean": 2.76, "tensor": [[3.02, 0, 0], [0, 2.91, 0.19], [0, 0.56, 2.35]]}, {"site": "S1", "mean": -2.16, "tensor": [[-2.63, 0, 0], [0, -2.12, -0.17], [0, -0.17, -1.75]]}, {"site": "S2", "mean": -3.06, "tensor": [[-5.36, 0, 0], [0, -1.46, 0.12], [0, 0.14, -2.37]]}, {"site": "S3", "mean": -3.05, "tensor": [[-3.99, 0, 0], [0, -2.49, -0.23], [0, -0.35, -2.66]]}, {"site": "S4", "mean": -1.96, "tensor": [[-1.5, 0, 0], [0, -2.67, -0.08], [0, -0.1, -1.71]]}, {"site": "S5", "mean": -2.37, "tensor": [[-2.06, 0, 0], [0, -2.92, 0.14], [0, 0.43, -2.13]]}]}, "ground_state": {"method": "r²SCAN+rVV10", "program": "dft", "energy_above_hull_meV_per_atom": 50, "magnetic_order": "none"}, "notes_on_the_results": {"notes": ["Those differ slightly, which adds to the error of any difference between the runs, and can by itself fail a check.", "The field's first k-mesh was too coarse, so HSE06's response is from a finer one.", "The structure's stability wasn't tested in HSE06. In r²SCAN+rVV10 a vibration at Γ is imaginary, at 151i cm⁻¹."]}, "run_times": {"this_property": ["HSE06 single point (18 atoms, 10 k-points): 31 s on 16 vCPUs (Intel Xeon).", "HSE06 DFPT permittivity and Born charges with their ground state (18 atoms, 10 k-points): 14 min on 32 vCPUs (Intel Xeon).", "r²SCAN DFPT permittivity and Born charges with their ground state (18 atoms, 10 k-points): 90 s on 16 vCPUs (Intel Xeon).", "r²SCAN DFPT permittivity and Born charges with their ground state (18 atoms, 40 k-points, further k-points of its own for the field's response): 66 s on 16 vCPUs (Intel Xeon).", "HSE06 DFPT permittivity and Born charges with their ground state (18 atoms, 81 k-points, further k-points of its own for the field's response): 10 min on 32 vCPUs (Intel Xeon).", "Together these used 14 vCPU-hours."]}}